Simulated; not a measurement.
{"formula": "La6Pt2AuN", "space_group": "P2_1/c", "property": "magnetic ground state among collinear orders", "method": {"name": "r²SCAN", "program": "dft", "known_error": "On metals with no moment on V to Ni or in an f shell in our tests, it told rightly whether a magnet has a net moment or is an antiferromagnet in 4 of 7, gave moments to 7 of 18 that have no magnetic order, and made weak magnets' moments several times too large. Its competing phases and elements may have used any of our builds. Put on one zero, their energies agreed within 0.13 meV per atom in nine of ten, but about one magnetic run in fifty ended in another state."}, "notes": ["The moments are spins alone, and a site's is that within a sphere whose radius is about 0.4 of its atom's shortest bond.", "A label such as La1 counts that element's sites, in the structure's order.", "The values with spin–orbit coupling rest on a further run, with no atom moved and the spins started along c. All the others leave it out."], "caution": "Some of these results are doubtful; see the notes after them.", "structure": {"cell": {"a": 6.907, "b": 7.563, "c": 12.495, "beta": 120.97}, "sites": [["La", "4e", 0.1202, 0.0529, 0.2717], ["La", "4e", 0.2697, 0.655, 0.0725], ["La", "4e", 0.421, 0.2004, 0.0708], ["Pt", "4e", 0.3212, 0.1088, 0.7664], ["Au", "2a", 0, 0, 0], ["N", "2d", 0.5, 0, 0.5]], "relaxed_in": "r²SCAN", "starting_structure": "a calculated one from the Alexandria database"}, "values": {"magnetic_order": "ferromagnetic", "kind_of_order_is_decided_in_this_method": false, "net_moment_μB_per_formula_unit": 1.02, "magnetisation_T": 0.042, "site_moments_μB": {"La1": 0.06, "La2": 0.04}, "spin_polarisation_at_fermi_level_percent": -5, "with_spin_orbit": {"net_spin_moment_μB_per_formula_unit": 0.89}, "without_it_on_the_same_k_points": {"net_spin_moment_μB_per_formula_unit": 0.86}, "list_of_orders": [{"order": "parallel spins", "energy_meV_per_magnetic_atom": 0}, {"order": "no moments", "energy_meV_per_magnetic_atom": 5.7}]}, "ground_state": {"method": "r²SCAN", "program": "dft", "energy_above_hull_meV_per_atom": 77}, "notes_on_the_results": {"notes": ["By their coarse meshes of k-points, the list's energies can be several meV off.", "The polarisation is averaged over about 0.1 eV, and is negative since it favours the minority spin.", "The magnetic order is undecided, since a rougher run with opposed spins, which are slight within the atomic spheres, ended near or below parallel spins and wasn't followed up. The values are for the lowest of the other states. The pairs that N bridges at over 140° are La–N–La at 4.98 Å (180°) and 5.47 Å (180°). DFT often gives a metal weak moments that the real one lacks, so this one's may not be real.", "No state is clearly lower than this one, of those found from seven collinear starts. The list's distances and energies, per magnetic atom, are from rougher runs with fewer k-points, on the structure relaxed from parallel spins. With the two compared states relaxed and with the full k-points, the best other state lies 4.0 meV per magnetic atom higher. Most of the moment lies outside the spheres of the atoms that count as magnetic, so these energies aren't couplings between those atoms' spins. One rougher run, whose opposed spins are slight within the atomic spheres, ended 0.1 meV per magnetic atom below parallel spins, and isn't counted among the other states. So parallel spins may lead by less or not at all. The atoms that count as magnetic here are 2/3 of the La."]}}